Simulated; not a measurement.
{"formula": "Nb4GaGe", "space_group": "P4/mcc", "property": "electric field gradients and quadrupole couplings", "method": {"name": "r²SCAN", "program": "dft", "known_error": "In our tests on 74 crystals, 83 quadrupole couplings of various elements lay typically 10% from the measured ones, and within 25% four times in five, though small ones can be far off."}, "notes": ["The gradients are for atoms at rest. Vzz is the tensor's principal value of largest size. A coupling is the size of eQVzz/h, for the isotope's tabulated quadrupole moment Q (Stone, IAEA, INDC(NDS)-0833, 2021)."], "caution": "Some of these results are doubtful; see the notes after them.", "structure": {"cell": {"a": 6.242, "c": 5.244}, "sites": [["Nb", "8m", 0.1585, 0.3437, 0], ["Ga", "2a", 0, 0, 0.25], ["Ge", "2c", 0.5, 0.5, 0.25]], "relaxed_in": "r²SCAN", "starting_structure": "a calculated one from the Alexandria database"}, "values": {"sites": {"Nb": {"Vzz_1e21_V_per_m2": -2.3, "asymmetry": 0.88, "isotope": "93Nb", "quadrupole_coupling_size_MHz": 17.8, "highest_NQR_line_MHz": 2.77}, "Ga": {"Vzz_1e21_V_per_m2": 7.13, "asymmetry": 0.0, "Vzz_axis": "along c (towards a neighbouring Ga)", "isotope": "69Ga", "quadrupole_coupling_size_MHz": 29.5, "highest_NQR_line_MHz": 14.7}, "Ge": {"Vzz_1e21_V_per_m2": 12.8, "asymmetry": 0.0, "isotope": "73Ge", "quadrupole_coupling_size_MHz": 60.8, "highest_NQR_line_MHz": 10.1}}}, "ground_state": {"method": "r²SCAN", "program": "dft", "energy_above_hull_meV_per_atom": 59, "magnetic_order": "none"}, "notes_on_the_results": {"notes": ["By Löwdin's projections, Ga's p orbital along the axis of Vzz holds 0.72 electrons, and the two across it 0.93 each on average. These counts move charge from anions to cations, so they compare only between sites with like neighbours, and to about 0.03 electron. In our tests such counts followed large changes of a gradient, but not always those of about 10%.", "At Nb and Ge, a coarser mesh of k-points may change the gradient by up to a quarter, or by 0.04 × 10²¹ V/m² where it is small.", "Where the asymmetry is near 1, Vzz's sign and axis say little."]}, "run_times": {"this_property": ["r²SCAN single point with electric field gradients (12 atoms, 900 k-points): 13 s on 16 vCPUs (AMD EPYC).", "r²SCAN single point with electric field gradients (12 atoms, 432 k-points): 17 s on 4 vCPUs (AMD EPYC).", "r²SCAN single point (12 atoms, 432 k-points): 30 s on 4 vCPUs (AMD EPYC).", "Together these used 6.6 vCPU-minutes."]}}